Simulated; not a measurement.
{"step": "CH2C(C)CH2* → CH2CCH2* + C*", "face": "θ-CuAl₂(001)", "about": "Part of a network of reactions for the thermal atomic layer deposition of CuAl2 on itself. The slab was cut from the crystal at rev-vdW-DF2's lattice (a = 6.044, c = 4.870 Å), and is 7.1 Å thick, with its lowest 55% of atoms held and Al outermost. In rev-vdW-DF2 it had the lowest surface energy of 29 endings of 9 low-index faces that aren't polar, each in its smallest cell, at chemical potentials midway between those of the film's equilibria with its two neighbouring solids. In rev-vdW-DF2's tests of this slab with Cl, CO and an adatom, a finer k-mesh than the energies' moved an energy of adsorption by up to 0.07 eV (5.8%), a wider cell (where the site was the same) by 0.02 eV (1.8%), and more held layers by 0.10 eV (8.0%), where the percentages are of those energies' mean size. The film is taken to be this form of the crystal, though it may grow in another, or be amorphous.", "method": "Plane-wave PAW DFT in our DFT code. rev-vdW-DF2 made the structures and vibrations, from starts that learned potentials proposed, and r²SCAN+rVV10, optB88-vdW and RPBE are single points on those structures. optB88-vdW is close kin to rev-vdW-DF2, so their agreement shows little, and RPBE has no dispersion, so it binds large fragments too weakly. A star marks what is adsorbed. Each fragment is alone in its cell on a clean face, where a film that grows is crowded and rough. Energies are electronic, with no zero-point energy unless they say so. The slab is Al64Cu24, with its lowest 48 atoms held, in a cell of 1.46 nm² by 25 Å, with a dipole correction. Its k-mesh is 3×3 for structures and 3×3 for energies, which are extrapolated from a Gaussian smearing of 0.2 eV. Each energy had a search for lower electronic states. rev-vdW-DF2's also tested for a magnet, and the other methods have spin only where it found one. Wavenumbers are with the slab held still, so by the reduced mass the stretch of a bond to one of its atoms is too low, by up to about half where that atom is much the lighter. Reactants and products are each at their lowest found, and apart, from runs that aren't among those timed here. Atoms count as bonded within 1.22 times the sum of their covalent radii plus 0.1 Å, and hollows of different stacking aren't told apart.", "search": "The learned potential PET-MAD began 18 scans and 40 guesses with the bonds half made, and refined the lowest, which it also tried at 24 other places. Another learned potential climbed from 32 copies of the lowest tops. DFT tried 2 of the lowest paths, and a lower one may exist. Moves between sites and conformers are taken to be faster than the step. One calculator jumped between all these structures, which is the likely cause of any warning on its trajectory's energy.", "known_errors": ["Against 15 barriers of small molecules on Ru, Rh, Ir and NiAl, derived from measurements (three are those of functionals that match molecular beams, one of them RPBE), the mean absolute error was 0.41 eV (46% of the mean size) in rev-vdW-DF2, 0.50 (55%) in r²SCAN+rVV10, 0.35 (39%) in optB88-vdW and 0.16 (18%) in RPBE. On average rev-vdW-DF2 put the 7 from the gas 0.56 eV (77%) too low, the 5 splittings on the surface 0.29 eV (31%) too low and the 3 recombinations 0.28 eV (22%) too high. In rev-vdW-DF2, 29 differences between them of over 0.2 eV (0.87 on average) were 58% off, and 86% had the right sign. So rev-vdW-DF2 missed our pass mark (0.2 eV and 25%, with differences under 50% off and 85% right in sign). RPBE met it. Trends between faces are barely tested. No measured case had a halogen, a precursor or a large ligand, or was on Mo or a silicide.", "A random 162 steps were searched again on PET-MAD alone, about three times as hard and from another seed. In rev-vdW-DF2 its top was over 0.1 eV lower (about 14% of a typical barrier) in 24, and that much higher in 11. Only 10 of the lower ones were converged saddles that lead to the products, and those were at most 0.5 eV lower.", "As a test of the program alone, VASP made r²SCAN+rVV10 single points on the same structures for 1099 steps of smaller fragments without spin. Its barriers differed from our DFT code's by a mean 0.004 eV (0.6% of their mean size), and by at most 0.03."], "outcome": "The top is a saddle that was converged on DFT's forces, with a negative curvature along its mode. DFT relaxations from its two sides gave the structures before and after it. Those could stop at 0.05 eV/Å, so either may be a shelf and no true minimum.", "top_above_the_reactants_eV": {"rev-vdW-DF2": 1.79, "r²SCAN+rVV10": 1.89, "optB88-vdW": 1.9, "RPBE": 1.97, "range": "0.18 eV, 10% of their mean size (0.11 eV without RPBE)"}, "reaction_energy_eV": {"rev-vdW-DF2": 0.61, "r²SCAN+rVV10": 0.55, "optB88-vdW": 0.58, "RPBE": 0.52, "range": "0.09 eV, 16% of their mean size (0.06 eV without RPBE)", "signs": "agree"}, "rates": {"about": "By transition-state theory, at kT/h over the highest in free energy of the top and the two sides, with no tunnelling, diffusion or count of equivalent paths. Where two fragments meet, a constant is per site, and is to be multiplied by both coverages. The adsorbate's atoms vibrate harmonically on a rigid slab, with imaginary modes and those under 50 cm⁻¹ raised to that, which understates the entropy of what is loosely bound.", "°C": [200, 300, 400], "forward": {"rev-vdW-DF2_zero_point_change_to_the_top_eV": -0.08, "rev-vdW-DF2_prefactor_over_the_top_at_300_°C_per_s": "9.4e+12", "log10_rate_constant_per_s": {"rev-vdW-DF2": [-5.3, -2.0, 0.2], "r²SCAN+rVV10": [-6.3, -2.9, -0.5], "optB88-vdW": [-6.5, -3.0, -0.6], "RPBE": [-7.2, -3.7, -1.1], "range": [1.9, 1.7, 1.3], "range_without_RPBE": [1.2, 1.0, 0.8]}}, "backward": {"rev-vdW-DF2_zero_point_change_to_the_top_eV": -0.02, "rev-vdW-DF2_prefactor_over_the_top_at_300_°C_per_s": "6.1e+12", "log10_rate_constant_per_s": {"rev-vdW-DF2": [0.5, 2.6, 4.2], "r²SCAN+rVV10": [-1.2, 1.2, 3.0], "optB88-vdW": [-1.0, 1.4, 3.1], "RPBE": [-2.5, 0.2, 2.1], "range": [3.0, 2.4, 2.1], "range_without_RPBE": [1.7, 1.4, 1.2]}}}, "in_rev-vdW-DF2": {"apart": {"CH2C(C)CH2*": "C to 3 Al; C to 1 Al (×3)", "CH2CCH2*": "C to 1 Al (×3)", "C*": "C to 4 Al and 1 Cu"}, "along_the_path": {"before": {"eV_against_the_top_on_the_structures_mesh": -0.48, "parting_C1–C2_Å": 1.43, "bonded": "C to 2 Al and 2 Cu; C to 1 Al (×2)"}, "top": {"eV_against_the_top_on_the_structures_mesh": 0.0, "parting_C1–C2_Å": 1.56, "bonded": "C to 4 Al and 2 Cu; C to 3 Al; C to 1 Al (×2)"}, "after": {"eV_against_the_top_on_the_structures_mesh": -1.02, "parting_C1–C2_Å": 2.73, "bonded": "C to 4 Al and 2 Cu; C to 1 Al (×3)"}}, "at_the_top": {"bonds_to_the_slab_Å": {"C1–Al(s)": [2.05, 2.17, 2.18, 2.18], "C1–Cu(s)": [2.31, 2.31], "C2–Al(s)": [2.23, 2.47, 2.47], "C3–Al(s)": [2.06], "C6–Al(s)": [2.06]}, "own_bonds_Å": {"C1–C2": 1.56, "C2–C3": 1.48, "C3–H4": 1.1, "C3–H5": 1.1, "C2–C6": 1.48, "C6–H7": 1.1, "C6–H8": 1.1}, "bader_charge_e": -3.19, "bader_charges_e": {"C1": -1.84, "C2": -0.31, "C3": -0.55, "H4": 0.02, "H5": 0.01, "C6": -0.55, "H7": 0.01, "H8": 0.02}, "work_function_eV": {"clean": 4.06, "with_it": 4.04}, "d_band_centre_of_the_bonded_atoms_when_clean_eV": -3.8, "largest_move_of_a_slab_atom_Å": 0.5, "wavenumbers_cm-1": "44 156 205 269 324 342 442 500 523 595 611 745 865 874 944 964 1119 1197 1374 1391 2964 2967 3045 3051", "structure_Å": "C1 0.00 0.00 -0.11; C2 0.07 -0.07 1.45; C3 -1.18 -0.60 2.05; H4 -1.39 -0.25 3.06; H5 -1.29 -1.69 1.98; C6 0.60 1.18 2.05; H7 1.69 1.29 1.98; H8 0.24 1.39 3.06; Al(s) -0.04 0.04 -2.28; Cu(s) 1.97 0.89 -0.93; Cu(s) -0.89 -1.97 -0.93; Al(s) -2.13 0.00 0.33; Al(s) 0.00 2.13 0.33; Al(s) 1.42 -1.42 0.30"}}, "doubts": ["Some of these results are doubtful; see the notes after them."], "notes_on_the_results": {"doubts": ["CH2C(C)CH2* moves an atom of the slab by 0.76 Å, so it doesn't simply lie on the face as that was cut.", "On a rigid slab the saddle has no imaginary mode, so its lowest one is left out of the rates."]}, "run_times": ["a search for a fragment's poses with the learned potential PET-MAD (96 atoms): 450 s on 16 vCPUs (AMD EPYC).", "a search for a step's saddles with the learned potential PET-MAD (96 atoms): 984 s on 16 vCPUs (AMD EPYC).", "rev-vdW-DF2 search for a saddle and its ends in our DFT code, with the learned potential PET-MAD choosing the steps, 2 runs (96 atoms): 746 to 2,876 s each on 16 vCPUs (AMD EPYC).", "rev-vdW-DF2 relaxation of a slab in our DFT code (88 atoms): 45 s on 16 vCPUs (AMD EPYC).", "rev-vdW-DF2 single point on a slab in our DFT code, with a search for lower electronic states, 3 runs (88 to 96 atoms): 29 to 332 s each on 16 vCPUs (AMD EPYC).", "r²SCAN+rVV10 single point on a slab in our DFT code, with a search for lower electronic states, 2 runs (88 to 96 atoms): 112 to 164 s each on 16 vCPUs (AMD EPYC).", "optB88-vdW single point on a slab in our DFT code, with a search for lower electronic states, 2 runs (88 to 96 atoms): 32 to 41 s each on 16 vCPUs (AMD EPYC).", "RPBE single point on a slab in our DFT code, with a search for lower electronic states, 2 runs (88 to 96 atoms): 34 to 46 s each on 16 vCPUs (AMD EPYC).", "searches for saddles and their ends with a learned potential, and not DFT (96 atoms): 37 s on one shared H100.", "rev-vdW-DF2 force constants of an adsorbate by finite differences in our DFT code, 2 runs (96 atoms): 512 to 534 s each on 16 vCPUs (AMD EPYC)."]}